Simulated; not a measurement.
{"formula": "Y3PtAl3", "space_group": "C2/m", "property": "Bader charges", "method": {"name": "r²SCAN, with Bader's analysis of the density", "program": "our DFT code", "known_error": "In our tests on over 100 crystals, our DFT code's and VASP's mean charges of an element differed by 0.01 e in the median, and by about 0.3 e at most, in perchlorates, where our DFT code's match a calculation with all the electrons."}, "notes": ["Sites are numbered by element in the order of the structure's list, and are given only where an element's atoms differ by 0.05 e or more.", "A Bader charge is not an oxidation state: in a salt it's usually smaller, and in an alloy it also counts how the atoms share the space.", "Our own script averages the atoms' charges, and gives any maximum of the density on a bond between two like atoms of a non-metal or metalloid to those atoms.", "Electrons between the atoms, as in an electride, count as an atom's unless the density has a maximum there.", "The values leave out spin–orbit coupling."], "structure": {"cell": {"a": 10.872, "b": 4.371, "c": 14.455, "beta": 109.38}, "sites": [["Y", "4i", 0.0217, 0, 0.382], ["Y", "4i", 0.1055, 0, 0.9222], ["Y", "4i", 0.2393, 0, 0.2351], ["Pt", "4i", 0.2543, 0, 0.6127], ["Al", "4i", 0.3428, 0, 0.4645], ["Al", "4i", 0.3943, 0, 0.9235], ["Al", "4i", 0.4651, 0, 0.7648]], "relaxed_in": "r²SCAN", "starting_structure": "a calculated one from the Alexandria database"}, "values": {"mean_charges_e": {"Y": 1.58, "Pt": -3.35, "Al": -0.47}, "charges_of_unlike_sites_e": {"Y1": 1.64, "Y2": 1.51, "Y3": 1.6, "Al1": 1.01, "Al2": -1.53, "Al3": -0.88}, "mean_basin_volumes_Å3": {"Y": 17.7, "Pt": 36.0, "Al": 24.3}}, "ground_state": {"method": "r²SCAN", "program": "our DFT code", "energy_above_hull_meV_per_atom": 35, "magnetic_order": "none"}, "run_times": {"this_property": ["Our DFT code, r²SCAN single point with Bader charges (14 atoms, 288 k-points): 20 s on 16 vCPUs (AMD EPYC)."]}}